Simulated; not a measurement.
{"material": "amorphous Al₀.₅B₀.₅O₀.₃₃N₀.₇₈ on Si", "family": "amorphous insulators on silicon, germanium and other cubic channels", "design": {"channel": "Si", "host": "Al", "guest": "B", "share": 0.5, "nitrogen": 0.7}, "what": "one cell of amorphous Al₀.₅B₀.₅O₀.₃₃N₀.₇₈", "formula": "Al33B33N52O21", "method": "Quenched from the melt with the learned potential PET-MAD, which also gave the vibrations, and relaxed with its cell in r²SCAN (our DFT code). The gap with vibrations is from one snapshot, so its difference from the gap at rest is noisy. A gap is at Γ. It passes over one filled level for every 20 anions, and up to as many empty ones that are spread over fewer than ten atoms. The optical permittivity is from r²SCAN in VASP.", "check_against_measurements": {"summary": "This method failed its check, against internal photoemission from one group on 12 channels and photoemission from seven groups on silicon. Between channels, a change in the insulator's conduction edge over the channel's valence edge was 0.68 eV off (root mean square), where 0.5 was allowed and predicting no change gives 0.70. A change of insulator was 0.69 eV off for electrons, against 0.64, and 0.87 for holes, against 0.92. Without silica, both were about twice as far off as predicting no change. Against internal photoemission, the conduction edges of insulators other than silica lay 0.5 eV too low on silicon, on average, and 0.5 eV too high on germanium. Barriers for holes were 0.7 eV too high on average, and Al₂O₃'s and HfO₂'s on silicon 0.9 to 2.3 eV too high. Nine of the alloy channels weren't compared, SiGe among them. The channel's gap, which the barrier for electrons subtracts, is unchecked, as are the density, the permittivity and the bonds.", "properties": {}}, "caveats": ["By our own rule, a cell is partly crystallised if its cations' strongest Bragg peak is over half a perfect crystal's. Glassy ones have 0.15 to 0.4 of it, and some lie between.", "The hybrid's gaps of these glasses can miss those of real films by about 2 eV either way. Silica's is 9.9 eV against a measured 8.9 (Afanas'ev and Stesmans, 2000)."], "quench_ps": 13.8, "partly_crystallised": false, "density_g_cm3": 2.405, "optical_permittivity_zz": 3.266, "gap_ev": {"r2scan": 3.268, "hse06": 4.147, "dielectric_dependent_pbe0": 5.357, "dielectric_dependent_pbe0_with_vibrations": 5.275}, "cations": {"Al": {"anions_around": 4.152, "median_bond_angstrom": 1.857}, "B": {"anions_around": 2.788, "median_bond_angstrom": 1.432}}, "largest_force_left_ev_angstrom": 0.027, "structure_from_learned_potential": {"lattice_angstrom": [[11.713, 0.0, 0.0], [0.0, 11.713, 0.0], [0.0, 0.0, 11.713]], "sites_fractional": [["N", 0.0118, 0.4226, 0.3728], ["Al", 0.1396, 0.4323, 0.0356], ["O", 0.7258, 0.2497, 0.6487], ["N", 0.3585, 0.3527, 0.6496], ["Al", 0.2779, 0.7881, 0.7374], ["N", 0.2542, 0.0332, 0.9048], ["Al", 0.8971, 0.5197, 0.8884], ["Al", 0.9484, 0.2802, 0.3243], ["B", 0.248, 0.334, 0.7038], ["O", 0.2205, 0.3333, 0.1451], ["B", 0.9954, 0.4304, 0.485], ["N", 0.6383, 0.5405, 0.784], ["N", 0.2755, 0.9698, 0.5441], ["N", 0.4359, 0.5098, 0.79], ["B", 0.9637, 0.1665, 0.5516], ["N", 0.5638, 0.2554, 0.8641], ["Al", 0.8259, 0.6495, 0.384], ["B", 0.6019, 0.9637, 0.0338], ["B", 0.0358, 0.3891, 0.8811], ["N", 0.8115, 0.171, 0.8303], ["Al", 0.3383, 0.8301, 0.4899], ["N", 0.4654, 0.0395, 0.5746], ["Al", 0.1051, 0.9638, 0.8497], ["O", 0.7651, 0.5565, 0.6176], ["B", 0.952, 0.3548, 0.688], ["N", 0.2897, 0.6352, 0.229], ["B", 0.5574, 0.797, 0.9287], ["N", 0.0916, 0.7028, 0.3172], ["Al", 0.8092, 0.6565, 0.1147], ["N", 0.2718, 0.8019, 0.3559], ["N", 0.7183, 0.9644, 0.4915], ["N", 0.8178, 0.3199, 0.2515], ["Al", 0.8127, 0.7399, 0.8868], ["B", 0.4656, 0.7119, 0.5767], ["N", 0.4948, 0.5823, 0.2595], ["B", 0.7451, 0.5768, 0.7306], ["B", 0.7065, 0.4494, 0.0407], ["Al", 0.5589, 0.4112, 0.8459], ["Al", 0.5692, 0.9373, 0.5306], ["B", 0.5301, 0.5625, 0.7212], ["Al", 0.935, 0.5929, 0.6357], ["B", 0.0666, 0.7766, 0.6819], ["N", 0.8721, 0.5851, 0.2445], ["Al", 0.6953, 0.1923, 0.94], ["Al", 0.767, 0.4647, 0.2795], ["B", 0.2916, 0.2969, 0.3754], ["N", 0.934, 0.2289, 0.6618], ["O", 0.7154, 0.546, 0.4023], ["O", 0.5254, 0.9053, 0.9558], ["N", 0.8425, 0.8028, 0.3934], ["N", 0.3452, 0.3955, 0.4005], ["Al", 0.2772, 0.0207, 0.068], ["O", 0.3414, 0.7262, 0.611], ["O", 0.4001, 0.0049, 0.3221], ["N", 0.6671, 0.7604, 0.898], ["Al", 0.1144, 0.9504, 0.5632], ["N", 0.4641, 0.364, 0.1587], ["Al", 0.4214, 0.4488, 0.2795], ["B", 0.8998, 0.9973, 0.2489], ["Al", 0.4435, 0.3398, 0.523], ["Al", 0.1708, 0.2105, 0.2162], ["Al", 0.3592, 0.0869, 0.4497], ["N", 0.846, 0.6289, 0.7807], ["B", 0.2161, 0.7036, 0.3073], ["O", 0.2035, 0.2312, 0.7334], ["O", 0.9103, 0.1833, 0.4476], ["O", 0.4844, 0.6946, 0.9408], ["N", 0.0508, 0.5131, 0.926], ["B", 0.3726, 0.9845, 0.6261], ["O", 0.2341, 0.9105, 0.1663], ["B", 0.5665, 0.1821, 0.383], ["N", 0.5297, 0.6143, 0.6111], ["Al", 0.6299, 0.6111, 0.9399], ["B", 0.8125, 0.2124, 0.7171], ["N", 0.78, 0.5459, 0.9963], ["N", 0.8957, 0.7542, 0.0183], ["N", 0.049, 0.917, 0.9853], ["B", 0.3455, 0.4515, 0.724], ["N", 0.9711, 0.4355, 0.5971], ["Al", 0.0269, 0.5614, 0.274], ["O", 0.0262, 0.2048, 0.2302], ["B", 0.7897, 0.3064, 0.1418], ["N", 0.0648, 0.659, 0.7008], ["N", 0.667, 0.2057, 0.4494], ["N", 0.5616, 0.1256, 0.2734], ["O", 0.2621, 0.6765, 0.841], ["O", 0.9386, 0.6351, 0.4866], ["N", 0.8038, 0.0521, 0.2742], ["N", 0.5774, 0.4649, 0.9934], ["O", 0.1243, 0.5309, 0.1575], ["N", 0.226, 0.4503, 0.7511], ["B", 0.9761, 0.8344, 0.0086], ["N", 0.3704, 0.927, 0.7426], ["B", 0.5533, 0.4251, 0.1107], ["N", 0.0168, 0.0917, 0.8175], ["Al", 0.7735, 0.1002, 0.4193], ["Al", 0.2067, 0.2094, 0.8831], ["B", 0.3261, 0.9868, 0.8273], ["N", 0.4595, 0.778, 0.1929], ["N", 0.1402, 0.8662, 0.7311], ["N", 0.9391, 0.3909, 0.8024], ["N", 0.654, 0.6914, 0.1571], ["Al", 0.6733, 0.05, 0.1841], ["N", 0.5916, 0.3791, 0.549], ["N", 0.0418, 0.0861, 0.5941], ["O", 0.9185, 0.1179, 0.0023], ["O", 0.1645, 0.1125, 0.0975], ["N", 0.2921, 0.5151, 0.0349], ["B", 0.7778, 0.8794, 0.443], ["Al", 0.3574, 0.8765, 0.2486], ["N", 0.6543, 0.476, 0.172], ["Al", 0.9989, 0.7762, 0.4433], ["O", 0.4053, 0.0666, 0.1321], ["B", 0.4574, 0.0731, 0.2361], ["N", 0.7465, 0.3217, 0.0372], ["Al", 0.1435, 0.5734, 0.8049], ["Al", 0.368, 0.5983, 0.9167], ["Al", 0.023, 0.05, 0.0844], ["N", 0.9966, 0.9554, 0.2092], ["N", 0.3511, 0.2568, 0.9405], ["N", 0.496, 0.804, 0.5045], ["B", 0.2407, 0.5658, 0.1408], ["Al", 0.1209, 0.8783, 0.2777], ["B", 0.4168, 0.6697, 0.2278], ["N", 0.6226, 0.9066, 0.1427], ["Al", 0.3452, 0.3559, 0.0638], ["N", 0.2496, 0.1925, 0.3561], ["B", 0.6014, 0.5902, 0.1991], ["B", 0.4573, 0.2426, 0.9014], ["B", 0.0139, 0.1324, 0.7051], ["N", 0.1053, 0.3111, 0.9404], ["Al", 0.6407, 0.523, 0.5353], ["B", 0.9156, 0.1291, 0.8867], ["O", 0.0083, 0.827, 0.5895], ["B", 0.6634, 0.2787, 0.5492], ["B", 0.5811, 0.7955, 0.1676], ["O", 0.4614, 0.2091, 0.4373], ["O", 0.0751, 0.9118, 0.4181], ["N", 0.6539, 0.0738, 0.0282]]}, "structure_after_r2scan": {"lattice_angstrom": [[11.792, 0.01, 0.077], [0.01, 11.636, 0.042], [0.077, 0.042, 11.631]], "sites_fractional": [["N", 0.0126, 0.4179, 0.3674], ["Al", 0.1405, 0.4322, 0.0355], ["O", 0.7242, 0.2429, 0.6448], ["N", 0.3615, 0.354, 0.6514], ["Al", 0.2779, 0.7881, 0.7371], ["N", 0.2531, 0.0334, 0.9049], ["Al", 0.8983, 0.5229, 0.8887], ["Al", 0.9481, 0.2753, 0.3194], ["B", 0.2511, 0.3353, 0.7061], ["O", 0.2198, 0.3335, 0.1469], ["B", 0.997, 0.4278, 0.4807], ["N", 0.639, 0.5441, 0.7844], ["N", 0.2757, 0.9695, 0.5446], ["N", 0.4371, 0.5136, 0.7889], ["B", 0.9621, 0.1653, 0.5497], ["N", 0.5629, 0.2597, 0.8606], ["Al", 0.829, 0.6491, 0.3839], ["B", 0.5973, 0.9659, 0.0316], ["B", 0.0358, 0.3886, 0.8829], ["N", 0.8089, 0.1697, 0.8307], ["Al", 0.3409, 0.8308, 0.4897], ["N", 0.464, 0.041, 0.5757], ["Al", 0.1043, 0.9645, 0.8507], ["O", 0.768, 0.5513, 0.6179], ["B", 0.9527, 0.3526, 0.6872], ["N", 0.2942, 0.6272, 0.2323], ["B", 0.5559, 0.8006, 0.9251], ["N", 0.0944, 0.7009, 0.3167], ["Al", 0.809, 0.6599, 0.1141], ["N", 0.2751, 0.796, 0.3582], ["N", 0.7204, 0.9642, 0.4957], ["N", 0.8219, 0.3199, 0.2446], ["Al", 0.8102, 0.7445, 0.885], ["B", 0.469, 0.7128, 0.5755], ["N", 0.4984, 0.5843, 0.2681], ["B", 0.7464, 0.578, 0.7302], ["B", 0.7051, 0.4533, 0.042], ["Al", 0.5578, 0.4152, 0.8472], ["Al", 0.5696, 0.9409, 0.5311], ["B", 0.5322, 0.5653, 0.7207], ["Al", 0.9378, 0.5893, 0.6356], ["B", 0.0672, 0.7748, 0.6829], ["N", 0.874, 0.586, 0.2422], ["Al", 0.6913, 0.1957, 0.9379], ["Al", 0.7696, 0.4642, 0.2771], ["B", 0.2891, 0.2986, 0.3796], ["N", 0.9298, 0.2272, 0.6609], ["O", 0.7209, 0.5432, 0.4026], ["O", 0.5215, 0.9089, 0.9531], ["N", 0.8452, 0.8035, 0.3943], ["N", 0.341, 0.3978, 0.406], ["Al", 0.2767, 0.017, 0.0678], ["O", 0.3446, 0.7252, 0.6116], ["O", 0.3986, 0.0015, 0.325], ["N", 0.6653, 0.7653, 0.8943], ["Al", 0.1156, 0.9499, 0.5622], ["N", 0.4605, 0.3692, 0.1635], ["Al", 0.4137, 0.4563, 0.283], ["B", 0.8948, 0.9907, 0.2473], ["Al", 0.4444, 0.3404, 0.5227], ["Al", 0.1721, 0.2091, 0.2183], ["Al", 0.3581, 0.0875, 0.4508], ["N", 0.8458, 0.6324, 0.7785], ["B", 0.219, 0.6993, 0.3104], ["O", 0.2066, 0.2313, 0.7348], ["O", 0.9081, 0.1811, 0.4454], ["O", 0.4842, 0.6971, 0.9385], ["N", 0.0498, 0.5133, 0.9289], ["B", 0.3715, 0.9851, 0.6268], ["O", 0.2327, 0.9052, 0.1663], ["B", 0.5642, 0.1809, 0.3806], ["N", 0.5342, 0.615, 0.6085], ["Al", 0.629, 0.6147, 0.941], ["B", 0.8094, 0.2098, 0.716], ["N", 0.779, 0.5499, 0.9957], ["N", 0.8914, 0.7615, 0.0166], ["N", 0.0507, 0.921, 0.9901], ["B", 0.3477, 0.4534, 0.7249], ["N", 0.9747, 0.431, 0.5941], ["Al", 0.0274, 0.5607, 0.2728], ["O", 0.0264, 0.1952, 0.2263], ["B", 0.7918, 0.3057, 0.1351], ["N", 0.0662, 0.6561, 0.7005], ["N", 0.664, 0.2044, 0.4455], ["N", 0.5595, 0.1217, 0.2724], ["O", 0.2613, 0.6776, 0.843], ["O", 0.9414, 0.633, 0.4854], ["N", 0.8008, 0.0507, 0.2708], ["N", 0.5762, 0.4672, 0.9959], ["O", 0.1268, 0.5319, 0.1576], ["N", 0.2293, 0.4523, 0.7541], ["B", 0.9735, 0.8416, 0.0121], ["N", 0.3696, 0.9258, 0.7433], ["B", 0.5517, 0.4269, 0.1142], ["N", 0.0117, 0.089, 0.8162], ["Al", 0.7715, 0.0992, 0.4172], ["Al", 0.2095, 0.2103, 0.8852], ["B", 0.3262, 0.9862, 0.8286], ["N", 0.459, 0.7769, 0.19], ["N", 0.1399, 0.865, 0.7317], ["N", 0.9424, 0.3937, 0.801], ["N", 0.6548, 0.6925, 0.1596], ["Al", 0.6717, 0.0491, 0.1805], ["N", 0.5919, 0.3776, 0.5498], ["N", 0.0408, 0.0859, 0.5919], ["O", 0.9188, 0.1229, 0.005], ["O", 0.1686, 0.1119, 0.0999], ["N", 0.2924, 0.5153, 0.0338], ["B", 0.7796, 0.8784, 0.4468], ["Al", 0.3562, 0.8749, 0.248], ["N", 0.6542, 0.4759, 0.1736], ["Al", 0.0011, 0.7757, 0.4447], ["O", 0.404, 0.059, 0.1332], ["B", 0.4564, 0.0686, 0.2368], ["N", 0.7442, 0.3249, 0.033], ["Al", 0.1443, 0.5735, 0.8074], ["Al", 0.3685, 0.6005, 0.9161], ["Al", 0.0232, 0.0604, 0.0923], ["N", 0.9931, 0.9505, 0.2093], ["N", 0.3522, 0.2574, 0.9424], ["N", 0.4979, 0.8071, 0.504], ["B", 0.2427, 0.5643, 0.1407], ["Al", 0.1179, 0.8734, 0.2737], ["B", 0.4198, 0.6683, 0.2306], ["N", 0.6208, 0.9067, 0.1394], ["Al", 0.3455, 0.3566, 0.0662], ["N", 0.2479, 0.1935, 0.3592], ["B", 0.6035, 0.591, 0.2047], ["B", 0.4574, 0.2444, 0.9002], ["B", 0.0089, 0.1297, 0.7036], ["N", 0.1053, 0.31, 0.9418], ["Al", 0.6444, 0.5209, 0.535], ["B", 0.9133, 0.1295, 0.888], ["O", 0.0087, 0.8264, 0.5905], ["B", 0.6611, 0.2753, 0.5473], ["B", 0.5799, 0.7953, 0.167], ["O", 0.4599, 0.2101, 0.4356], ["O", 0.079, 0.9102, 0.4165], ["N", 0.648, 0.0767, 0.0255]]}, "run_times": ["r²SCAN and HSE06 on the channel's crystal in our DFT code (8 atoms): 26 s on 16 vCPUs (Intel Xeon).", "melt, quench and vibrations of the glass with PET-MAD, 6 runs (139 atoms): 1,760 to 4,435 s each on 4 vCPUs (AMD EPYC, Intel Xeon).", "r²SCAN relaxation of the glass in our DFT code, 6 runs (139 atoms): 171 to 433 s each on 16 vCPUs (AMD EPYC, Intel Xeon).", "levels of the glass in our DFT code, once with HSE06 and twice with dielectric-dependent PBE0, 6 runs (139 atoms): 123 to 656 s each on 16 vCPUs (AMD EPYC, Intel Xeon).", "melt and quench of the insulator on the channel with PET-MAD, 10 runs (264 atoms): 1,373 to 1,702 s each on 16 vCPUs (AMD EPYC, Intel Xeon).", "r²SCAN relaxation of the stack in our DFT code, 10 runs (264 atoms): 94 to 337 s each on 16 vCPUs (AMD EPYC, Intel Xeon)."]}